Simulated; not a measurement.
{"formula": "CeYGa3", "space_group": "Cmcm", "property": "plasma frequency and Fermi velocity", "method": {"name": "r²SCAN", "program": "The DFT code and BoltzTraP2 26.3.1", "known_error": "In our tests on 28 metals, its plasma frequencies missed the measured ones by 13% in the median and were mostly too high, most of all in the magnets Fe and FeSn, at 1.7 and 2.6 times the measured."}, "notes": ["BoltzTraP2 interpolated the bands from 910 irreducible k-points. The sums over the Fermi surface are at 300 K, without spin–orbit coupling. The plasma frequency is Drude's, unscreened. All electrons are taken to have one mean free path λ, which isn't calculated. Correlations that make electrons heavier are left out.", "These are the figures of the magnetic order that is given, and can change much with that order.", "Where Ce's 4f states lie at the Fermi level, their correlation can make the real velocity and plasma frequency far lower.", "The remaining notes are on the crystal's structure and ground state.", "r²SCAN leaves the 4f electron of trivalent Ce at the Fermi level, which can make an insulator a metal. A partly filled 4f shell has several states in r²SCAN, and a calculation can end in one that is up to 0.1 eV per atom above the lowest.", "r²SCAN can give a metal moments that are too large, or that the real one lacks, and can choose the wrong order."], "caution": "The crystal's structure or ground state is in some doubt; see the notes after the results.", "structure": {"cell": {"a": 4.363, "b": 25.652, "c": 4.169}, "sites": [["Ce", "4c", 0, 0.074, 0.25], ["Y", "4c", 0, 0.7968, 0.25], ["Ga", "4c", 0, 0.3792, 0.25], ["Ga", "4c", 0, 0.4756, 0.25], ["Ga", "4c", 0, 0.6774, 0.25]], "relaxed_in": "r²SCAN", "starting_structure": "a calculated one from the Open Quantum Materials Database"}, "values": {"plasma_frequency_eV": 2.29, "rms_fermi_velocity_1e5_m_per_s": 2.94, "resistivity_times_mean_free_path_1e-16_ohm_m2": 30.7, "lowest_plasma_frequency_eV": 1.55, "highest_plasma_frequency_eV": 3.06, "resistivity_times_mean_free_path_along_best_axis_1e-16_ohm_m2": 18.3, "resistivity_times_mean_free_path_along_worst_axis_1e-16_ohm_m2": 63.5}, "ground_state": {"method": "r²SCAN", "program": "dft", "energy_above_hull_meV_per_atom": 0, "magnetic_order": "antiferromagnetic", "kind_of_order_is_decided_in_this_method": false}, "notes_on_the_results": {"notes": ["The plasma frequency is 3.06 eV along c, 1.99 along a and 1.55 along b, with a root mean square of 2.29. On their own k-mesh, these sums have 0.54 states per eV and atom at the Fermi level.", "The resistivity times λ is 18.3 × 10⁻¹⁶ Ω m² along c, 36.5 along a and 63.5 along b, with a harmonic mean of 30.7.", "The remaining notes are on the crystal's structure and ground state.", "The magnetic order is undecided, since the states that were compared may fill their orbitals differently."]}, "run_times": {"this_property": ["r²SCAN single point with band energies, 8 runs (20 atoms, 192 k-points, spin-polarised): from 2.8 min (bands at 455 k-points) to 35 min (bands at 320 k-points) on 16 vCPUs, summing to 81 min.", "BoltzTraP2, band interpolation and Boltzmann transport, 4 runs (20 atoms, 30 bands): from 4 s (52 irreducible k-points) to 11 s (910 irreducible k-points) on 4 vCPUs (AMD EPYC), summing to 23 s.", "Together these used 22 vCPU-hours."]}}